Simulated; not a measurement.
{"formula": "ZnMoO2", "space_group": "R-3m", "property": "relaxed structure and formation energy", "method": {"name": "r²SCAN+U (U = 2.7 eV on Mo)", "program": "our DFT code", "known_error": "On oxides and halides with a U in our tests, it missed measured formation enthalpies by 0.03 eV per atom and volumes by 1% on average. Its competing phases and elements may have used any of our builds. Put on one zero, their energies agreed within 0.13 meV per atom in nine of ten, but about one magnetic run in fifty ended in another state."}, "notes": ["The hull is built from a list of measured and predicted phases of these elements, in the same method. Most of those were relaxed by a learned potential and then loosely by DFT, which in a few left the potential's cell as it was.", "The energies of the metals with a U, and of O₂, F₂ and Cl₂, each have a shift that is fitted to measured formation enthalpies.", "The states at the Fermi level are averaged over about 0.1 eV.", "The formation energy is relative to hcp Zn, Mo's fitted energy and O₂'s fitted energy.", "Our list of phases has no other structure of this formula, so none was compared.", "In r²SCAN+U, our DFT code puts Mo₂O₃, of which our lists have no measured sample, 0.2 eV per Mo below a mixture of Mo and MoO₂, with the metal at its fitted energy. VASP, whose U acts on other orbitals, puts it 0.1 eV above. So the energy of a reaction in which trivalent Mo changes its valence is unsure by a few tenths of an eV per Mo, which can bear on the energy above the hull.", "A non-collinear magnetic order, of which none was calculated, may be lower.", "r²SCAN+U can choose the wrong magnetic order, or give one to a crystal that really has none."], "caution": "Some of these results are doubtful; see the notes after them.", "values": {"formation_energy_eV_per_atom": -1.374, "energy_above_hull_meV_per_atom": 293, "band_gap_eV": 0.0, "states_at_fermi_level_per_eV_per_atom": 0.15, "unenhanced_sommerfeld_coefficient_mJ_per_K2_per_mol_of_atoms": 0.36, "density_g_per_cm3": 5.97, "volume_Å3_per_atom": 13.45, "magnetic_order": "antiferromagnetic", "kind_of_order_is_decided_in_this_method": true, "net_moment_μB_per_formula_unit": 0.0, "dimensions_of_bonding": 3, "is_polar": false, "nearest_neighbours_Å": {"Zn–O": 2.0, "Mo–O": 2.13}, "neighbours": {"Zn": "2 O at 2.00 Å (180° apart)", "Mo": "6 O at 2.13 Å [MoO₆ octahedron, angles 84 to 96°]", "O": "1 Zn at 2.00 Å and 3 Mo at 2.13 Å"}, "shortest_distances_of_other_pairs_Å": {"Zn–Zn": 3.17, "Mo–Mo": 3.17, "Zn–Mo": 3.59}, "lowest_mixture_of_other_formulas": [{"formula": "ZnMo2O4", "space_group": "Fd-3m", "share_of_atoms": 0.583, "formation_energy_eV_per_atom": -1.88, "structure_is_from": "the Materials Project"}, {"formula": "ZnO", "space_group": "P6_3mc", "share_of_atoms": 0.333, "formation_energy_eV_per_atom": -1.71, "structure_is_from": "the Materials Project"}, {"formula": "Mo", "share_of_atoms": 0.083}], "energy_above_that_mixture_meV_per_atom": 293}, "structure": {"cell": {"a": 3.168, "c": 18.566}, "sites": [["Zn", "3a", 0, 0, 0], ["Mo", "3b", 0, 0, 0.5], ["O", "6c", 0, 0, 0.1075]], "relaxed_in": "r²SCAN+U (U = 2.7 eV on Mo)", "before_relaxation": {"source": "a calculated one from the Alexandria database", "space_group": "R-3m", "cell": {"a": 3.315, "c": 18.404}, "sites": [["Zn", "3a", 0, 0, 0], ["Mo", "3b", 0, 0, 0.5], ["O", "6c", 0, 0, 0.1098]]}}, "notes_on_the_results": {"notes": ["DFT reaches this structure both by itself and after a learned potential has taken the relaxation's first steps. No distortion of lower symmetry was looked for, except any that an order of spins or orbitals brings, so the crystal may be unstable against one.", "Through its 6 O, Mo shares edges with 6 Mo. That count leaves out Zn.", "The lowest calculated mixture of competing phases rests on the fitted energy of Mo, with which that metal's compounds are usually off by 0.1 eV for each of its atoms, and seldom by over 0.3. Alloys and other metal-rich compounds of Mo are left out in r²SCAN+U, and one of them might lower the mixture.", "In its magnetic order, a distortion strains the crystal by up to 1.5% and shifts atoms by up to 0.06 Å, which is averaged out in the structure that is given.", "Occupations of the d shells' natural orbitals, out of 1 for each spin, with U = 2.7 eV on Mo: Mo, majority 0.98, 0.97, 0.95, 0.31, 0.30 and minority 0.26 × 2, 0.12, 0.11 × 2.", "The electrons with a U may settle in several states, and this is the lowest that a search found in this cell.", "It has no gap, as the valence and conduction bands overlap, by at least 0.51 eV.", "A U works against bonds between atoms of Mo or W, and favours moments in their place. In our tests the U stretched the Mo–Mo pairs of four halides 0.6 to 0.7 Å beyond their measured lengths, which r²SCAN alone missed by 0.2 to 0.3. It stretched two other crystals' by 0.2, and left several as they were. In this crystal, atoms of Mo or W have moments, and their polyhedra share edges or faces. Not all such neighbours really bond. But if these do, their moments, their couplings and the gap may be false, and a form with shorter bonds may be more stable. An oxide may also seem much more stable than it is: of 36 with such moments, the U lowered the energy above the hull in 28, and by over 100 meV per atom in 11.", "The crystal comes out as a metal with its U, which suits insulators: a U favours moments, and an order of charges or orbitals that would open a gap can be missed."]}, "run_times": {"relaxation_and_ground_state": ["The learned potential PET-MAD, first guess at the structure, which DFT may not use (4 atoms): 9 s on 4 vCPUs (AMD EPYC).", "Our DFT code, r²SCAN+U single point, 18 runs (spin-polarised): from 3 s (4 atoms, 400 k-points, light settings) to 80 s (8 atoms, 2,400 k-points) on 4 vCPUs, summing to 4.1 min.", "Our DFT code, r²SCAN+U single point, 4 runs (16 atoms, spin-polarised, light settings): from 5 s (108 k-points) to 11 s (400 k-points) on 16 vCPUs (AMD EPYC), summing to 29 s.", "Our DFT code, r²SCAN+U single point, 3 runs (16 atoms, spin-polarised): from 4 s (400 k-points, light settings) to 6 s (1,200 k-points) on one H100 GPU, summing to 15 s.", "Our DFT code, r²SCAN+U relaxation, 2 runs (4 atoms, spin-polarised): 8 s (256 k-points, 5 steps) and 48 s (1,024 k-points, 7 steps) on 4 vCPUs.", "Our DFT code, r²SCAN+U relaxation, 4 runs (spin-polarised): from 4 s (4 atoms, 4,000 k-points, 4 steps) to 6 s (4 atoms, 1,024 k-points, 14 steps) on one H100 GPU, summing to 19 s.", "Our DFT code, r²SCAN+U relaxation, 4 runs (spin-polarised): from 8 s (4 atoms, 720 k-points, 8 steps) to 37 s (16 atoms, 196 k-points, 8 steps) on 16 vCPUs (AMD EPYC), summing to 66 s.", "Our DFT code, r²SCAN+U search for the lowest filling of the orbitals, 3 runs (spin-polarised, light settings): from 3 s (4 atoms, 49 k-points) to 14 s (16 atoms, 15 k-points) on 4 vCPUs (Intel Xeon 6975P-C), summing to 21 s.", "Our DFT code, r²SCAN+U single point (4 atoms, 432 k-points, light settings): 8 s on 4 vCPUs (AMD EPYC 7R43).", "Our DFT code, r²SCAN+U single point with band energies, 2 runs (16 atoms, 1,200 k-points, spin-polarised): 5 s (bands at 13 k-points) and 6 s (bands at 296 k-points) on one H100 GPU.", "Together these used 48 vCPU-minutes and 45 s of an H100."]}}